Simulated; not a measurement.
{"formula": "MgCrO3", "space_group": "Pnma", "property": "electric field gradients and quadrupole couplings", "method": {"name": "r²SCAN+U (U = 1 eV on Cr)", "program": "dft", "known_error": "In our tests on 74 crystals, none a known magnet or with a U, 83 quadrupole couplings lay typically 10% from the measured ones, but small ones can be far off, and in four salts with nearly degenerate d orbitals Fe's Mössbauer splittings were mostly 1.6 to 3 times too large."}, "notes": ["The gradients are for atoms at rest. Vzz is the tensor's principal value of largest size. A coupling is the size of eQVzz/h, for the isotope's tabulated quadrupole moment Q (Stone, IAEA, INDC(NDS)-0833, 2021). A site's number counts its element's sites in the structure's order.", "The gradients are those of the magnetic state, whose order, uneven filling of the orbitals or slight distortion can give a site a gradient or an asymmetry that the structure's symmetry forbids. Where it makes a site's atoms differ, the largest is given. An NQR line leaves out the hyperfine field of that order, which would split it.", "The remaining notes are on the crystal's structure and ground state.", "r²SCAN+U can choose the wrong magnetic order, or give one to a crystal that really has none."], "caution": "Some of these results are doubtful; see the notes after them.", "values": {"sites": {"Mg": {"Vzz_1e21_V_per_m2": -1.68, "asymmetry": 0.49, "Vzz_axis": "at 70° to its shortest bond (to O)", "isotope": "25Mg", "quadrupole_coupling_size_MHz": 8.09, "highest_NQR_line_MHz": 2.33}, "Cr": {"Vzz_1e21_V_per_m2": 6.08, "asymmetry": 0.91, "isotope": "53Cr", "quadrupole_coupling_size_MHz": 22.0, "highest_NQR_line_MHz": 12.4}, "O1": {"Vzz_1e21_V_per_m2": 6.37, "asymmetry": 0.08, "isotope": "17O", "quadrupole_coupling_size_MHz": 3.95, "highest_NQR_line_MHz": 1.18}, "O2": {"Vzz_1e21_V_per_m2": -4.49, "asymmetry": 0.82, "isotope": "17O", "quadrupole_coupling_size_MHz": 2.78, "highest_NQR_line_MHz": 0.758}}}, "structure": {"cell": {"a": 5.127, "b": 7.286, "c": 4.963}, "sites": [["Mg", "4c", 0.0583, 0.25, 0.4915], ["Cr", "4a", 0, 0, 0], ["O", "4c", 0.4444, 0.25, 0.6218], ["O", "8d", 0.1906, 0.5637, 0.6789]], "relaxed_in": "r²SCAN+U (U = 1 eV on Cr)", "starting_structure": "a calculated one from the Materials Project"}, "ground_state": {"method": "r²SCAN+U", "program": "dft", "energy_above_hull_meV_per_atom": 118, "magnetic_order": "ferromagnetic"}, "notes_on_the_results": {"notes": ["Where the asymmetry is near 1, Vzz's sign and axis say little.", "The remaining notes are on the crystal's structure and ground state.", "Another structure of this formula, one built by analogy with a form of MgMnO₃, in space group P-1, lies 49 meV per atom below the crystal.", "The electrons with a U may settle in several states, and this is the lowest that a search found in this cell.", "In our tests on oxides of tetravalent or pentavalent Cr, so narrow a gap in r²SCAN with a U was typically a quarter of HSE06's. So it may be several times too narrow, though the only one that we could set against measurement was too wide."]}, "run_times": {"this_property": ["r²SCAN+U single point with electric field gradients (20 atoms, 240 k-points, spin-polarised): 31 s on 16 vCPUs (Intel Xeon)."]}}